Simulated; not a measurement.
{"formula": "Ga2Ge2O7", "space_group": "P2_1/c", "property": "point defect", "of": {"defect": "O vacancy", "site": ["O", "4e", 0.1005, 0.2186, 0.3253]}, "method": {"name": "r²SCAN supercell at one k-point, searched from several starting structures in PBEsol, corrected for its size, and set against HSE06's band edges", "program": "VASP 6.6.1, with our DFT code for the band edges and the permittivity, and pydefect 0.10.1 for the correction", "known_error": "Seven anion vacancies' levels were 0.6 eV from measured ones on average; formation energies were 0.5 eV off for Schottky and Frenkel pairs, nearly all in halides, and a like calculation of neutral oxygen vacancies was 0.8 eV off."}, "notes": ["Only the nearest neighbours are listed, so longer bonds may be left out.", "The remaining notes are on the crystal's structure and ground state.", "The gap in r²SCAN is typically 20 to 30% too narrow, by our tests."], "caution": "Some of these results are doubtful; see the notes after them.", "values": {"stable_charges": null, "transition_levels": null, "formation_energy_with_fermi_level_at_valence_band_top_eV": null, "formation_energy_with_fermi_level_in_mid_gap_eV": null}, "structure": {"cell": {"a": 4.984, "b": 9.688, "c": 5.583, "beta": 103.08}, "sites": [["Ga", "4e", 0.3407, 0.1859, 0.6564], ["Ge", "4e", 0.1577, 0.6033, 0.323], ["O", "2a", 0, 0, 0], ["O", "4e", 0.1005, 0.2186, 0.3253], ["O", "4e", 0.3073, 0.5012, 0.1384], ["O", "4e", 0.42, 0.7096, 0.5006]], "relaxed_in": "r²SCAN", "starting_structure": "a calculated one from the Alexandria database"}, "ground_state": {"method": "r²SCAN", "program": "our DFT code", "energy_above_hull_meV_per_atom": 56, "magnetic_order": "none"}, "notes_on_the_results": {"notes": ["Charges from +2 to 0 were calculated, in a supercell of 88 atoms whose images lie 10.3 Å apart. There, at one mean-value k-point, away from Γ, VASP relaxed ten defect structures with PBEsol, and then, with r²SCAN, the best at each charge that the defect held. A relaxation stops, often at its first step in the second functional, once it is predicted to gain under 4 meV more in the first or 8 meV in the second, and that gain is counted. One that runs out of steps may have up to 50 meV left. The size correction (after Kumagai and Oba) uses a static permittivity of 8.3 to 14.1 by axis. Of three sites it is on the one that is lowest at a charge of +2, by 0.06 and 0.39 eV in PBEsol. Its other charges were started only there, and on another site its levels may differ. Of the four sites that O has, only three were calculated.", "The band edges are HSE06's, by our DFT code, 4.6 eV apart. Aligned by the mean electrostatic potential, HSE06's valence-band top lies 0.83 eV below r²SCAN's, and its conduction-band bottom 0.36 eV above r²SCAN's, whose gap is 3.36 eV with the supercell's settings. Unless it is said below, a deep level stays put while those edges move, so its depth changes by that edge's shift.", "The defect's levels aren't settled, since the perfect crystal itself gains by the distortion that the defect sets off.", "What follows is what came out all the same, and none of it is settled. Started from the distortion around one of the defect's states, the perfect supercell falls by 0.22 eV in PBEsol, and each state's energy may hold a gain of that kind. As the Fermi level rises through the gap, the defect's charge goes from +2 to 0. (+2/0) lies 3.08 eV above the valence-band top and 1.47 eV below the conduction-band bottom. It takes more than one electron at once (negative U), and there the charge +1 lies 0.53 eV higher.", "At a charge of +2, one Ge atom nearby moves 1.1 Å away from the site, and then has 4 O at 1.72 to 1.92 Å. At a charge of 0, its nearest Ge (at first 1.76 Å away) moves about 0.3 Å inwards, and its 2 nearest Ga (at first 1.92 to 1.99 Å away) move by up to 0.3 Å outwards and 0.2 Å inwards.", "Formation energy, not settled: −0.26 eV with the Fermi level in mid-gap (−4.82 eV at the valence-band top and 1.34 eV at the conduction-band bottom), under the conditions of growth that favour the defect most, with a chemical potential, counted from the element at 0 K, of −2.73 eV for O, in equilibrium with elemental Ge and solid GeO₂ from the Materials Project. Under the conditions that favour it least, it costs 1.63 eV more. Where the energy is below zero, the defect would form until it had moved the Fermi level. These energies put the crystal 56 meV per atom above its competing phases of other formulas, so it is taken as level with them, which narrows the chemical potentials' range or fixes them.", "No run was made at a negative charge, since the search stops where PBEsol shows no level of the defect's own for more electrons, so such a state isn't ruled out.", "The remaining notes are on the crystal's structure and ground state.", "Another structure of this formula, one built by analogy in space group C2/c, lies 20 meV per atom below the crystal."]}, "run_times": {"this_property": ["Our DFT code, r²SCAN single point (22 atoms, 40 k-points): 13 s on 4 vCPUs (AMD EPYC).", "Our DFT code, HSE06 single point with band energies (22 atoms, 24 k-points, bands at 2 k-points): 76 s on 16 vCPUs (AMD EPYC).", "Our DFT code, r²SCAN single point with band energies (22 atoms, 90 k-points, bands at 4 k-points): 9 s on 16 vCPUs (AMD EPYC).", "Our DFT code, r²SCAN DFPT Γ-point phonons, permittivity and Born charges with their ground state (22 atoms, 40 k-points, further k-points of its own for the field's response): 81 s on 16 vCPUs (AMD EPYC).", "pydefect, finite-size charge corrections, 8 runs: 2 s each on 4 vCPUs, summing to 16 s.", "Its runs, timed or not, include those on the perfect crystal, and any on an element, but not those behind its hull of competing phases."]}}